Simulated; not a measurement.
{"formula": "C30H22N2", "space_group": "P-1", "property": "effective masses", "method": {"name": "r²SCAN+rVV10 without spin–orbit coupling or phonons, as the bare bands' conductivity masses, averaged over each edge's carriers at 300 K", "program": "The DFT code and BoltzTraP2 26.3.1", "known_error": "We have no test on crystals of molecules or on bands as narrow as its electrons', whose masses depend strongly on the functional, and whose real carriers often hop as small polarons."}, "notes": ["A carrier's mass is the harmonic mean over directions.", "The distance to the next band is the least at one k-point, among the states within 0.1 eV of the edge.", "Values are capped at 50 mₑ. A heavier mass is only rough, and the interpolation's noise can make it far too light.", "Coordinates of k are in the reciprocal axes of the conventional cell.", "The remaining notes are on the crystal's structure and ground state.", "In a crystal of molecules, the gap in r²SCAN+rVV10 was typically 35 to 45% narrower than by G₀W₀ in our tests."], "structure": {"cell": {"a": 5.947, "b": 7.132, "c": 11.895, "alpha": 96.2, "beta": 95.4, "gamma": 97.66}, "sites": [["C", "2i", 0.0318, 0.25, 0.4712], ["C", "2i", 0.0506, 0.0459, 0.0527], ["C", "2i", 0.0511, 0.9252, 0.7517], ["C", "2i", 0.1556, 0.0673, 0.3121], ["C", "2i", 0.1963, 0.1553, 0.4236], ["C", "2i", 0.1668, 0.6054, 0.1392], ["C", "2i", 0.1749, 0.7445, 0.5928], ["C", "2i", 0.2196, 0.5605, 0.2487], ["C", "2i", 0.2173, 0.8314, 0.7044], ["C", "2i", 0.2533, 0.162, 0.0381], ["C", "2i", 0.274, 0.1373, 0.9219], ["C", "2i", 0.3325, 0.703, 0.084], ["C", "2i", 0.392, 0.29, 0.7531], ["C", "2i", 0.4416, 0.6114, 0.3015], ["C", "2i", 0.4445, 0.2398, 0.8625], ["H", "2i", -0.0053, 0.5659, 0.0968], ["H", "2i", 0.0618, 0.3184, 0.5581], ["H", "2i", 0.0904, 0.4834, 0.2915], ["H", "2i", 0.28, -0.0108, 0.2745], ["H", "2i", 0.2191, 0.2532, 0.712], ["H", "2i", 0.3548, 0.1454, 0.4743], ["H", "2i", 0.3026, 0.6698, 0.5559], ["H", "2i", 0.289, 0.7405, -0.0005], ["H", "2i", 0.3659, 0.262, 0.0998], ["H", "2i", 0.376, 0.8249, 0.7557], ["H", "2i", 0.4861, 0.5723, 0.3855], ["N", "2i", 0.0869, 0.0094, 0.8664]], "relaxed_in": "r²SCAN+rVV10", "starting_structure": "a measured one from the Crystallography Open Database"}, "values": {"electron_mass_mₑ": 6.1, "electron_masses_by_direction_mₑ": {"at 14° from c": 2.5, "at 26° from a": 16, "at 20° from the normal to the ac plane": 28}, "electron_density_of_states_mass_mₑ": 6.8, "effective_density_of_conduction_states_at_300_K_per_cm3": 4.5e+20, "conduction_bottom_at": "zone-boundary point k = (0.5, 0, −0.5)", "distance_to_the_next_conduction_band_eV": 0.21, "hole_mass_mₑ": 2.6, "hole_masses_by_direction_mₑ": {"at 6° from a": 0.96, "at 2° from b": 9.2, "normal to the ab plane": "over 50"}, "hole_density_of_states_mass_mₑ": 4.0, "effective_density_of_valence_states_at_300_K_per_cm3": 2e+20, "valence_top_at": "zone-boundary point k = (0, 0.5, 0)", "distance_to_the_next_valence_band_eV": 0.8}, "ground_state": {"method": "r²SCAN+rVV10", "program": "dft", "energy_above_hull_meV_per_atom": 187, "magnetic_order": "none"}, "notes_on_the_results": {"notes": ["Holes, whose edge lies at the zone-boundary point k = (0, 0.5, 0): 0.96 mₑ at 6° from a, 9.18 at 2° from b and 360 normal to the ab plane, with a harmonic mean of 2.60. Their density-of-states mass, with all bands and valleys, is 4.04 mₑ. At the edge's own wavevector, the next band lies 0.92 eV lower. Among the states within 0.1 eV of the edge, that vertical distance falls to about 0.80 eV.", "The remaining notes are on the crystal's structure and ground state.", "Its volume ends 8% smaller than in the measured structure from which it began. The calculation leaves out thermal and zero-point expansion."]}, "run_times": {"this_property": ["r²SCAN+rVV10 single point with band energies, 5 runs (54 atoms, 24 k-points): from 12 s (bands at 61 k-points) to 42 s (bands at 320 k-points) on 16 vCPUs (AMD EPYC), summing to 2.2 min.", "BoltzTraP2, band interpolation and Boltzmann transport (54 atoms, 5 bands, 582 irreducible k-points): 6 s on 4 vCPUs (AMD EPYC).", "Together these used 36 vCPU-minutes."]}}